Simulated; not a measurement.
{"formula": "PuAl3", "space_group": "Pm-3m", "property": "optical response and colour of a metal", "method": {"name": "r²SCAN", "program": "dft", "known_error": "In our tests on 21 metals, its reflectance near 633 nm missed the measured one by 4 percentage points in the median, but by 19 to 28 in copper, TiN and AuAl₂, and in an earlier test by 38 in VN."}, "notes": ["The spectrum is that of independent particles, without local fields or spin–orbit coupling. The free electrons' damping isn't calculated, but taken as 0.1 eV. The transitions between bands are smeared by 0.1 eV, and their lifetimes, which would smooth peaks and dips, are left out.", "A reflectance is a flat surface's at normal incidence, and the colour is that of its mirror reflection in daylight. They and ε are means over polarisations. The film is free-standing and has that mean ε, and the sunlight is AM1.5G. The sphere is far smaller than the wavelength, and a value for a range is a mean over photon energy.", "The lowest plasmon is taken as the first energy at which ε₁ rises through zero with an ε₂ under 2, or under 5 if that zero is sharp. The strongest peak of energy loss can lie far higher. Over 8 eV ε₁ often grazes zero, so the plasmon can be many eV wide, and another zero could have counted. Its energy hasn't been tested against measurement.", "The remaining notes are on the crystal's structure and ground state.", "A real form can lie above another if it is made at high pressure or temperature. DFT can also misrank two forms, as r²SCAN puts rutile above anatase, and hcp Co above bcc.", "A partly filled 5f shell has several states in r²SCAN, and a calculation can end in one that is up to 0.1 eV per atom above the lowest, with another gap and another ranking of the magnetic orders. In our tests, r²SCAN's volumes for metals with moments on plutonium ran from 6% too small to 10% too large.", "The ground state's moments on plutonium are the spins alone, without the orbital moments that spin–orbit coupling brings. The real moments on plutonium, and their order, may be quite different, and in many such metals they vanish.", "DFT can miss strong correlation in the 5f bands of plutonium, so the real states at the Fermi level may be quite different.", "r²SCAN can give a metal moments that are too large, or that the real one lacks, and can choose the wrong order."], "caution": "Some of these results are doubtful; see the notes after them.", "structure": {"cell": {"a": 4.257}, "sites": [["Pu", "1a", 0, 0, 0], ["Al", "3c", 0, 0.5, 0.5]], "relaxed_in": "r²SCAN", "starting_structure": "a calculated one from the Materials Project"}, "values": {"unscreened_plasma_energy_of_free_electrons_eV": 2.06, "polarisation_of_plasmon_and_onset": "in the direction in which the crystal conducts best", "lowest_plasmon_eV": 15.53, "interband_onset_eV": null, "reflectance_percent": {"450 nm": 53, "550 nm": 55, "633 nm": 54, "650 nm": 54}, "permittivity_at_633_nm": {"ε1": 2.9, "ε2": 23}, "interband_ε2": {"0.5 eV": 54, "0.75 eV": 44, "1 eV": 35, "1.25 eV": 37, "1.5 eV": 33, "2 eV": 22, "3 eV": 19, "5 eV": 9.9}, "colour_CIELAB": {"L*": 78, "a*": -1, "b*": 1, "C*": 1}, "sunlight_absorbed_by_an_opaque_piece_percent": 43, "daylight_through_a_10_nm_film_percent": 19, "width_of_hyperbolic_range_eV": null, "absorption_of_a_small_sphere_in_water_um2_per_um3": {"400 to 700 nm": 12, "700 to 1350 nm": 4.0}, "mean_interband_ε2_from_800_to_2500_nm": 39}, "ground_state": {"method": "r²SCAN", "program": "dft", "energy_above_hull_meV_per_atom": 19, "magnetic_order": "antiferromagnetic"}, "notes_on_the_results": {"notes": ["The free electrons' plasma energy is 2.06 eV (2.4 along a, 1.8 along c and 1.8 along b). The plasmon is given for light polarised in the direction in which the crystal conducts best. That polarisation's ε₁ first rises through zero at 0.60 eV, but with an ε₂ of 31 that is too damped to count as a plasmon. The lowest zero that is sharp, or has little loss, is the plasmon at 15.53 eV.", "For light polarised in the direction in which the crystal conducts best, the ε₂ of the transitions between bands is already over 1 at 0.3 eV, the lowest energy that is looked at, so no onset is given. A clear window, in which it stays under 1 just above the plasmon, is looked for only where the plasmon lies under 5 eV.", "At 633 nm, depending on the polarisation, the reflectance runs from 52 to 55%, a contrast of 2 points by the unrounded values.", "The absorption of a small sphere of it in water has no strong, clear peak between 0.5 and 5 eV, but rises to 54 μm² per μm³ by 5 eV. The sphere's plasmon needs ε₁ near −3.5 and a small ε₂.", "From 2.35 eV to 3.07 eV, ε₁ is negative for one polarisation and positive for another, and that is the widest of several such stretches. But to count as hyperbolic it has to be larger in size than ε₂ in both, and no such range is 0.05 eV wide. Within that stretch it comes nearest at 2.90 eV, where ε is −1.7 + 20i at 45° from c and 1.6 + 19i along a.", "These are the figures of the magnetic order that is given, and can change much with that order. The plasma energy and colour can be far off if the moments are false. Correlation, which makes the electrons of a narrow f band heavier, is left out, so the real plasma energies are probably lower. Its magnetic order, with its orbitals, has less symmetry than the structure, and so adds to any difference between polarisations. Domains, or warmth, would average that part out. r²SCAN misplaces the f levels of Pu, so the transitions from or to them are unreliable.", "The order of its spins splits polarisations that the structure makes alike, so its contrast between polarisations and any hyperbolic range may owe something to that order, and aren't given as values.", "The remaining notes are on the crystal's structure and ground state.", "The crystal lies 19 meV per atom above another structure of this formula, one from the Materials Project in space group R-3m.", "In its magnetic order, a distortion strains the crystal by up to 1.1%, which is averaged out in the structure that is given.", "Spin–orbit coupling takes the ground state's density of states at the Fermi level from 0.80 to 0.97 per eV per atom. So large a change may come from a sharp peak, and is then unreliable."]}, "run_times": {"this_property": ["r²SCAN single point with independent-particle optics (8 atoms, 588 k-points, 69 empty bands, k·p interpolation between the k-points, spin-polarised): 14 min on 4 vCPUs (AMD EPYC)."]}}